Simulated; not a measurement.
{"formula": "CaAlTaO5", "space_group": "C2/c", "property": "point defect", "of": {"defect": "Tb on Ca's site"}, "method": {"name": "HSE06 supercell at one k-point, with the atoms held where r²SCAN left them after a search in PBEsol, and corrected for its size, with the 4f electrons of Tb held in the core, as many as Tb³⁺ has", "program": "VASP 6.6.1, with our DFT code for the band gap and the permittivities, and pydefect 0.10.1 for the correction", "known_error": "This sort of defect wasn't checked systematically, but donors' levels deeper than 0.1 eV were 0.3 eV from measured ones on average, and anion vacancies' 0.5 eV; any level at which the 4f shell of Tb gains or loses an electron is missing, and so is any charge that needs one."}, "notes": ["Charges from +1 to −1 were calculated, in a supercell of 80 atoms whose images lie 10.3 Å apart. There, at one mean-value k-point, away from Γ, VASP relaxed ten defect structures with PBEsol, and then, with r²SCAN, the best at each charge that the defect held. A relaxation stops, often at its first step in the second functional, once it is predicted to gain under 4 meV more in the first or 8 meV in the second, and that gain is counted. One that runs out of steps may have up to 50 meV left. The size correction (after Kumagai and Oba) uses a static permittivity of 12 to 55 by axis.", "Only the nearest neighbours are listed, so longer bonds may be left out.", "In such a compound of Ta, HSE06's gap may be too wide as well as too narrow, and the levels' depths err with it.", "The remaining notes are on the crystal's structure and ground state.", "In a wide-gap oxide of Ti, V, Nb, Ta, Mo or W, the gap in r²SCAN is typically 0 to 15% below the measured edge of absorption, by our tests."], "caution": "Some of these results are doubtful; see the notes after them.", "values": {"host_band_gap_eV": 5.54, "stable_charges": [1, 0], "further_charges_may_be_stable": true, "transition_levels": [{"charges": "+1/0", "above_valence_band_eV": null, "below_conduction_band_eV": null}]}, "structure": {"cell": {"a": 6.719, "b": 8.939, "c": 7.368, "beta": 114.4}, "sites": [["Ca", "4e", 0, 0.3325, 0.25], ["Al", "4e", 0, 0.6835, 0.25], ["Ta", "4a", 0, 0, 0], ["O", "4e", 0, 0.0744, 0.25], ["O", "8f", 0.1037, 0.2038, 0.6128], ["O", "8f", 0.1913, 0.4419, 0.9127]], "relaxed_in": "r²SCAN", "starting_structure": "a calculated one from the Materials Project"}, "ground_state": {"method": "r²SCAN", "program": "our DFT code", "energy_above_hull_meV_per_atom": 7, "magnetic_order": "none"}, "notes_on_the_results": {"notes": ["VASP then ran HSE06 on two of the defect's structures and on the perfect cell, with the atoms held. Those are the states that were stable in r²SCAN or might become so, and the hybrid hasn't tested any other charge. The valence-band top is the perfect cell's highest level, moved by r²SCAN's step from its k-point to the true top, and the gap of 5.5 eV is HSE06's by our DFT code. These values leave out spin–orbit coupling, which narrows the ground state's gap by 0.05 eV.", "As the Fermi level rises through the gap, the defect's charge goes from +1 to 0. (+1/0) isn't settled: at a charge of 0, the study in r²SCAN, with self-interaction taken out, traps its electron, and the hybrid binds it less than that study does, and by under 0.6 eV if at all, on a structure from that study. It isn't known whether the defect can turn negative.", "Counting from the valence-band top, the study from r²SCAN's energies, in the same gap, has (+1/0) at 4.80 eV. That study's energy at a charge of 0 isn't plain r²SCAN's, whose self-interaction tends to spread a carrier. The trapped electron's energy is taken from its orbital, as calculated in the same structure without that carrier.", "At a charge of +1, it has 7 O at 2.28 to 2.56 Å, where Ca had 7 O at 2.31 to 2.72 Å.", "With self-interaction taken out, the study in r²SCAN traps an electron 0.74 eV from the conduction-band bottom, at a charge of 0. Methods can differ by half an eV or more on such a carrier, even on one structure.", "The 4f electrons of Tb are held in the core, so any band edge, level or trapping that they would bring is left out. At a charge of −1 the extra electrons spread widely from each of the search's usual starting structures that settled in PBEsol, whose conduction band lies too low. A DX centre isn't ruled out.", "These further numbers aren't settled. A state at a charge of 0 isn't counted, since a carrier is bound less than in r²SCAN with its self-interaction taken out. If it is counted, then by HSE06's own states, at +1 and 0, (+1/0) lies 0.25 eV below the conduction-band bottom.", "No starting structure put a second electron into the first one's distortion, so a state with two may lie lower than any here, which would deepen its level or add one."]}, "run_times": {"this_property": ["Our DFT code, r²SCAN single point (16 atoms, 48 k-points): 11 s on 4 vCPUs (Intel Xeon Platinum 8488C).", "Our DFT code, HSE06 single point with band energies (16 atoms, 30 k-points, bands at 2 k-points): 37 s on 16 vCPUs (AMD EPYC).", "Our DFT code, r²SCAN single point with band energies (16 atoms, 96 k-points, bands at 4 k-points): 16 s on 4 vCPUs (AMD EPYC).", "Our DFT code, r²SCAN DFPT Γ-point phonons, permittivity and Born charges with their ground state (16 atoms, 48 k-points, further k-points of its own for the field's response): 32 s on 16 vCPUs (AMD EPYC).", "pydefect, finite-size charge corrections, 17 runs: 2 to 4 s each on 4 vCPUs, summing to 50 s.", "Its runs, timed or not, include those on the perfect crystal, and the semilocal search for the defect's structures."]}}